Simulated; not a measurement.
{"defect": "C in place of O", "place": "in the electrode's outer plane at interface 1", "stack": "orthorhombic Hf₀.₅Zr₀.₅O₂ between W(001) electrodes", "series": ["C in place of O, in a stack of orthorhombic Hf₀.₅Zr₀.₅O₂ between W(001) electrodes, by its depth", "Impurities in place of O at interface 1, in a stack of orthorhombic Hf₀.₅Zr₀.₅O₂ between W(001) electrodes, by the element", "C in place of O at the interface, for orthorhombic Hf₀.₅Zr₀.₅O₂ between electrodes, by the electrode"], "model": "The clean cell has 258 atoms and an area of 133 Å², with sides of 11.4 and 11.7 Å. It repeats the electrode and the oxide with no vacuum, so it's a shorted capacitor with two interfaces, whose outer planes of metal are 18.3 Å apart. The electrode is 6 atomic planes of bcc W(001). It's strained by +3.0% and −1.2% in the plane, to fit the oxide, which has r²SCAN's lattice. The oxide has its exact formula, with no further oxygen for the electrode. Its interior is polarised across the layers, from interface 2 towards interface 1, and its planes of Hf and Zr alternate. From interface 1 to 2, its planes of 10 cations have 10, 20, 20, 20, 20, 18 and 12 O atoms before, between and after them. At interface 2 the electrode has drawn O outwards, so that the oxide's outer layers there are rebuilt and have O vacancies of their own. The learned potential PET-MAD annealed its faces from 2200 K, with springs that kept the electrode whole and the layers from mixing. r²SCAN took the lowest of 3 such stacks, tried 14 local disturbances on it (none of the last round lowered it by over 0.06 eV), and relaxed its atoms and period. It is one model, and a real interface has many structures.", "method": "Plane-wave PAW DFT, with waves that fade out about a cutoff of 510 eV and end at 561, a shifted 2×2×1 k-mesh and 0.2 eV of Gaussian smearing, extrapolated to none. The meta-GGA r²SCAN relaxed all the atoms. The screened hybrid HSE06, the meta-GGA LAK and the GGA PBEsol are single points on its structures. Each functional's last run had a search for lower electronic states, and a free spin unless a note says otherwise. A hybrid gives the oxide the widest gap of these, and is the least suited to the metal. The learned potential PET-MAD relaxed 24 starts at this site. r²SCAN relaxed 2 of the resulting forms. Before r²SCAN's lowest form was chosen, another learned potential relaxed 64 distortions of the best so far, and r²SCAN relaxed 1 of the new forms that it gave. The lattice is the clean stack's. Every formation energy includes r²SCAN's step to a 4×4×1 mesh, which is +0.01 eV. The oxide's band edges are its bulk's in the same functional, lined up by the potential at its inner atoms. The cell is neutral, so any charge on the defect comes from the electrodes, whose Fermi level sets it. Every value is for this cell's 7.5 × 10¹³ defects per cm², with no correction to a lone defect. Inside the oxide that density favours smaller charges, lowers a positive defect's levels and raises a negative one's. No value has vibrations or temperature.", "known_errors": "Against 10 measured barriers for electrons, in stacks with stoichiometric interfaces, HSE06 was 1.34 eV off on average (42% of their size), mostly too low. That failed our check, as it did no better between like cases than predicting no change. Against 8 measured barriers for electrons, in stacks with oxidised interfaces, HSE06 was 0.80 eV off on average (25% of their size), mostly too low. That failed our check, as it did no better between like cases than predicting no change. A defect's shift of the barrier had the measured sign in 9 of 9 cases in HSE06, as a median over sites, though 7 of those medians were under 0.1 eV. No formation energy or size of a shift was checked. Where this model's barriers differ from a real gate's, a defect inside the oxide can take another charge there, and its energy differs by about its charge times that. In r²SCAN, doubling the cell's area (at one k-point) lowered the formation energies of charged defects inside the oxide by 0.07 to 0.21 eV in HfO₂ (four cases, averaging 3.5% of their mean size) and by 0.4 to 0.5 eV in SiO₂ (three, 23%). It moved two in amorphous Al₂O₃ by −0.1 and +0.7 eV, the second of which had rebuilt the small cell's glass, and two at an interface by up to 0.06 eV. A harder search, from other random starts, agreed within 0.02 eV in 22 of 23 sampled cases, and lowered one O vacancy in a glass by 1.4 eV (23%). Both used only PET-MAD. Further starts from another learned potential lowered 5 of 50 cases by over 0.1 eV, by a median of 0.4 eV (19%) and up to 4.8, and the method says whether this case had those. No search annealed, so a lower form can still be missed, above all in a glass.", "notes": ["In LAK, r²SCAN and PBEsol the oxide's inner atoms hold a little charge at the Fermi level, in the tails of the electrode's states or in states of their own.", "In LAK the spins of far atoms differ from the clean stack's, which adds noise to that energy."], "conventions": "A formation energy exchanges atoms with graphite and O₂ molecules. A solid element has its r²SCAN structure and no spin. Edges and peaks count from the Fermi level, and the near atoms' places from the defect, with z rising through the oxide from interface 1 to 2. The barrier runs from the Fermi level to the oxide's conduction edge. The bands' shift fades towards a far electrode because the two are shorted. The barrier's shift follows that of the bands back to the nearer interface, and a positive one raises the electrode's effective work function.", "the_site_in_the_clean_stack_in_r²SCAN": [{"atom": "O82", "bonds_angstrom": ["W 2.03", "Hf 2.07", "Hf 2.15"], "bader_charge": -1.34}], "electron_barrier_of_the_clean_interface_eV": {"HSE06": 1.09, "LAK": 0.78, "r²SCAN": 0.76, "PBEsol": 0.59}, "agreement_of_the_functionals": {"formation_energy": "the same sign in all, with a spread of 0.45 eV, or 12% of its mean size", "shift_of_the_barrier": "within 0.02 eV of zero in all, with a spread of 0.02 eV"}, "relaxed_structure": {"r²SCAN": {"bonds_angstrom": {"C259": {"W75": 2.13, "W66": 2.13, "W54": 2.2, "W69": 2.21, "Hf93": 2.25, "W68": 2.3}}, "largest_move_of_a_host_atom_angstrom": {"within 5 Å": 0.54, "beyond": 0.17}, "near_atoms_angstrom": {"C259": [0.0, 0.0, 0.0], "W75": [-0.42, 2.04, -0.43], "W66": [2.07, 0.23, -0.45], "W54": [-0.09, -0.13, -2.2], "W69": [-2.1, -0.49, -0.5], "Hf93": [-0.32, -0.68, 2.12], "W68": [0.2, -2.21, -0.63], "O81": [-2.28, -0.74, 1.49], "O85": [-0.08, -2.55, 1.26], "O102": [1.2, 0.33, 3.21], "O86": [3.23, -0.78, 1.09], "W59": [1.72, 2.53, -1.95], "W63": [-2.68, 1.64, -1.94], "W53": [2.45, -1.99, -2.02], "W57": [-1.97, -2.89, -1.98], "O105": [0.44, -2.13, 3.49], "W49": [-0.48, 2.1, -3.6]}}}, "other_minima_without_the_electronic_search": {"r²SCAN": [{"eV_higher": 0.13, "bonded_to": "five W and one Hf"}, {"eV_higher": 0.53, "bonded_to": "five W and two Hf"}]}, "electrons": {"HSE06": {"oxide_edges_nearest_the_defect_in_the_clean_stack_eV": {"valence": -4.48, "conduction": 1.09}, "bader_charges": {"C259": -1.8, "W75": 0.01, "W66": 0.46, "W54": 0.14, "W69": 0.58, "Hf93": 2.59, "W68": 0.56}, "their_changes_from_the_clean_stack": {"W75": -0.22, "W66": 0.41, "W54": 0.15, "W69": 0.35, "Hf93": -0.05, "W68": 0.31}, "spin_on_the_near_atoms_muB": 0.28, "shift_of_the_oxide's_bands_eV_by_distance_from_that_interface": {"4 Å": -0.01, "7 Å": -0.01, "9 Å": -0.02, "12 Å": -0.02, "14 Å": -0.01}}, "LAK": {"oxide_edges_nearest_the_defect_in_the_clean_stack_eV": {"valence": -3.8, "conduction": 0.78}, "bader_charges": {"C259": -1.94, "W75": 0.04, "W66": 0.48, "W54": 0.16, "W69": 0.6, "Hf93": 2.61, "W68": 0.58}, "their_changes_from_the_clean_stack": {"W75": -0.18, "W66": 0.45, "W54": 0.17, "W69": 0.38, "Hf93": -0.03, "W68": 0.33}, "spin_on_the_near_atoms_muB": 0.39, "shift_of_the_oxide's_bands_eV_by_distance_from_that_interface": {"4 Å": 0.0, "7 Å": -0.01, "9 Å": -0.02, "12 Å": -0.02, "14 Å": -0.01}}, "r²SCAN": {"oxide_edges_nearest_the_defect_in_the_clean_stack_eV": {"valence": -3.69, "conduction": 0.76}, "bader_charges": {"C259": -1.78, "W75": 0.03, "W66": 0.47, "W54": 0.15, "W69": 0.57, "Hf93": 2.55, "W68": 0.55}, "their_changes_from_the_clean_stack": {"W75": -0.2, "W66": 0.42, "W54": 0.15, "W69": 0.35, "Hf93": -0.04, "W68": 0.31}, "spin_on_the_near_atoms_muB": 0.23, "shift_of_the_oxide's_bands_eV_by_distance_from_that_interface": {"4 Å": 0.01, "7 Å": 0.0, "9 Å": -0.01, "12 Å": -0.02, "14 Å": -0.01}}, "PBEsol": {"oxide_edges_nearest_the_defect_in_the_clean_stack_eV": {"valence": -3.28, "conduction": 0.59}, "bader_charges": {"C259": -1.65, "W75": 0.04, "W66": 0.46, "W54": 0.14, "W69": 0.56, "Hf93": 2.43, "W68": 0.54}, "their_changes_from_the_clean_stack": {"W75": -0.2, "W66": 0.38, "W54": 0.16, "W69": 0.32, "Hf93": -0.04, "W68": 0.28}, "spin_on_the_near_atoms_muB": 0.0, "shift_of_the_oxide's_bands_eV_by_distance_from_that_interface": {"4 Å": 0.0, "7 Å": 0.01, "9 Å": 0.0, "12 Å": -0.01, "14 Å": 0.0}}}, "run_times": ["search of the defect's forms with the learned potential PET-MAD (258 atoms): 420 s on 16 vCPUs (AMD EPYC).", "relaxation with r²SCAN, 4 runs (258 atoms): 137 to 1,298 s each on 16 vCPUs (AMD EPYC, AMD EPYC 9755, Intel Xeon 6975P-C).", "single point with r²SCAN, 3 runs (258 atoms): 420 to 4,347 s each on 32 vCPUs (AMD EPYC, AMD EPYC 9755).", "relaxations with a learned potential, and not DFT (258 atoms): 9 s on one shared H100.", "single point with r²SCAN (258 atoms): 66 s on one H100.", "single point with HSE06, 2 runs (258 atoms): 244 to 376 s each on one H100.", "single point with LAK (258 atoms): 1,555 s on 32 vCPUs (AMD EPYC).", "single point with LAK (258 atoms): 179 s on one H100.", "single point with PBEsol (258 atoms): 696 s on 32 vCPUs (AMD EPYC).", "single point with PBEsol (258 atoms): 40 s on one H100."]}